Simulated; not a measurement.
{"formula": "La6IrS5", "space_group": "C2/m", "property": "orbital make-up of the electronic states", "method": {"name": "r²SCAN+rVV10, with Löwdin's projections of the states", "program": "our DFT code", "known_error": "In our tests on 61 crystals, our DFT code and VASP agreed within 0.05 eV on a centre and 1 point on a share nine times in ten, but another choice of orbitals often changes a share by 10 to 60% of itself, and typically moves a centre by 0.1 eV, or by 0.3 for an early metal's d and 0.7 for a metal's p."}, "notes": ["Our DFT code projects the states on free atoms' orbitals, made orthogonal by Löwdin's method, and our own script averages over energy, so counts and shares are approximate.", "A shell's centre is the mean energy of the middle 80% of its filled states, over all its element's atoms, and its marks are the means around their 10% and 90% points. Its count includes its share of the bonds, so a formally empty shell has one too.", "Energies are from the Fermi level, and states are counted down to −12 eV, or −17 for La 5d and S 3p. A shell may have gaps between its marks, so its centre is a mean and needn't be a level. Weight in a distant band can pull a mark far out, and the centre too.", "Densities of states are of both spins, and are converged to about 5%, except beside narrow peaks and in dips. Those at the Fermi level are averaged over about 0.1 eV, so beside a steep edge they take in its tail.", "The rest of the states lies in shells that aren't named, such as most elements' outer s, or in no orbital, as between the atoms. Most metals' empty p shells aren't projected on, so their neighbours' counts and shares take in part of that weight.", "The d shell of La is wide enough to take in part of the neighbours' states, so its weight in the filled states and at the Fermi level can be too high.", "The f shell of La is empty in the free atom, so its count is mixed in from other states, and its weight in the filled states and at the Fermi level depends much on the projection.", "These states are calculated without spin–orbit coupling, which would split Ir 5d."], "values": {"filled_shells": {"La 5d": {"electrons_per_atom": 2.0, "centre_eV": null, "lower_mark_eV": null, "upper_mark_eV": -0.2}, "La 4f": {"electrons_per_atom": 0.2, "centre_eV": -2.58, "lower_mark_eV": -4.5, "upper_mark_eV": -0.2}, "Ir 5d": {"electrons_per_atom": 8.0, "centre_eV": -2.61, "lower_mark_eV": -3.2, "upper_mark_eV": -2.2}, "S 3p": {"electrons_per_atom": 4.5, "centre_eV": -4.35, "lower_mark_eV": -5.1, "upper_mark_eV": -3.5}}, "states_at_the_fermi_level_per_eV_per_atom": 0.61, "mean_states_per_eV_per_atom_in_ranges_from_the_fermi_level": {"−1.5 to 0 eV": 0.28, "−0.3 to 0 eV": 0.78, "0 to 0.3 eV": 0.44, "0 to 1.5 eV": 0.67}, "shares_at_the_fermi_level_percent": {"La 5d": 76, "La 4f": 8, "S 3p": 4, "Ir 5d": 2, "the rest": 10}, "states_at_the_fermi_level_per_eV_per_atom_of_its_element": {"La 5d": 0.93, "La 4f": 0.098, "Ir 5d": 0.15, "S 3p": 0.056}}, "structure": {"cell": {"a": 7.247, "b": 12.508, "c": 7.22, "beta": 109.54}, "sites": [["La", "4i", 0.2457, 0, 0.7523], ["La", "8j", 0.2451, 0.1636, 0.2457], ["Ir", "2a", 0, 0, 0], ["S", "2d", 0, 0.5, 0.5], ["S", "4g", 0, 0.3336, 0], ["S", "4h", 0, 0.1705, 0.5]], "relaxed_in": "r²SCAN+rVV10", "starting_structure": "a calculated one from the Alexandria database"}, "ground_state": {"method": "r²SCAN+rVV10", "program": "our DFT code", "energy_above_hull_meV_per_atom": 10, "magnetic_order": "none"}, "notes_on_the_results": {"notes": ["Part of La 5d lies far down, among the s bands, which pull its lower mark down to −8.2 eV, and can pull its centre too, which comes out at −3.05 eV, so neither is given as a value.", "Within 1.5 eV of the Fermi level the density of states, per eV and atom and averaged over about 0.1 eV, is highest (1.09) at the upper end of that range. Unaveraged, it is under 0.002, as in a gap or a very light band, from about −2.22 to −0.67 eV."]}, "run_times": {"this_property": ["Our DFT code, r²SCAN+rVV10 single point with density of states (12 atoms, 180 k-points, 1,210-point k-mesh for the density of states): 54 s on 16 vCPUs (AMD EPYC)."]}}